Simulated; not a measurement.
{"formula": "Pu3Cl3F5", "space_group": "P-62m", "property": "magnetic ordering temperature, exchange couplings and magnons", "method": {"name": "r²SCAN linear response, with a classical Monte Carlo", "program": "The DFT code and UppASD 6.0.2", "known_error": "Our tests had too few crystals with such spins to give its error, but a weak ferromagnet's temperature can be over ten times too high."}, "notes": ["These values belong to the calculated collinear order, which may well not be the real one, and another order would have others.", "The spins are turned slightly, with all the electrons free to relax, and the energy is mapped on E = −Σ J e·e over pairs of unit vectors, so a positive J favours parallel spins.", "The response is on a k-mesh of 441 points, with 122 empty bands and a smearing of 0.1 eV.", "The response leaves out the U with which the crystal was relaxed.", "The Curie–Weiss temperature is much rougher than an ordering temperature, and can have the wrong sign where couplings compete.", "The remaining notes are on the crystal's structure and ground state.", "The ground state's moments on plutonium are the spins alone, without the orbital moments that spin–orbit coupling brings. The real moments on plutonium, and their order, may be quite different, and in many such metals they vanish.", "r²SCAN+U can choose the wrong magnetic order, or give one to a crystal that really has none."], "caution": "Some of these results are doubtful; see the notes after them.", "values": {"curie_temperature_K": null}, "structure": {"cell": {"a": 7.364, "c": 5.516}, "sites": [["Pu", "3f", 0.3549, 0, 0], ["Cl", "3g", 0.3236, 0, 0.5], ["F", "2c", "1/3", "2/3", 0], ["F", "3f", 0.7142, 0, 0]], "relaxed_in": "r²SCAN+U (U = 1 eV on Pu)", "starting_structure": "a calculated one from the Alexandria database"}, "ground_state": {"method": "r²SCAN+U", "program": "dft", "energy_above_hull_meV_per_atom": 98, "magnetic_order": "ferromagnetic", "kind_of_order_is_decided_in_this_method": false}, "notes_on_the_results": {"notes": ["Because of the f moments of Pu, none of the figures below is given as a value.", "An oxide or a halide without a gap is often a false metal, whose couplings can be far from the real crystal's.", "In this calculation it is a metal. Its spins are Pu 5.33 μB, with what they induce around them. Spin–orbit coupling is left out, and the functional describes the f moments of Pu badly, so what follows may be far from the truth.", "The chief couplings in meV, each with the first atom's number of such neighbours: Pu–Pu +0.54 (4 at 4.12 Å), +0.54 (2 at 4.53 Å), +6.82 (2 at 5.52 Å).", "All of one atom's couplings add up to: Pu +17.3 meV. The model fades them out between 7 and 14 Å, and each sum is of the faded ones, though the chief couplings are given whole.", "In the model this order is stable against every small turn, so no spiral, canting or other order lies lower.", "In a classical Monte Carlo (UppASD) it orders at 37 K, against 67 K in mean field. The Curie–Weiss temperature is +67 K.", "Magnons, by UppASD's linear spin-wave theory without anisotropy: their band is 12 meV wide, and the stiffness D of ħω = Dq² is 15 meV Å², the geometric mean of three principal values that run from 6.6 to 80. That is an exchange stiffness A of 0.37 pJ/m. The higher magnons would be broadened by the electrons' spin flips.", "The remaining notes are on the crystal's structure and ground state.", "The lowest calculated mixture of competing phases rests on the fitted energy of Pu, with which that metal's compounds can be off by 1 eV for each of its atoms. Alloys and other metal-rich compounds of Pu are left out in r²SCAN+U, and one of them might lower the mixture.", "The magnetic order is undecided, since the lowest states are too close to rank with confidence.", "The crystal comes out as a metal with its U, which suits insulators: a U favours moments, and an order of charges or orbitals that would open a gap can be missed."]}, "run_times": {"this_property": ["r²SCAN single point (11 atoms, 80 k-points, spin-polarised, light settings): 48 s on 4 vCPUs (Intel Xeon).", "r²SCAN single point with exchange couplings (11 atoms, 441 k-points, spin-polarised): 6.9 min on 16 vCPUs (AMD EPYC).", "UppASD, classical Heisenberg Monte Carlo temperature scan with the model's ground state and spin waves (3 spins and 210 couplings per cell, supercells of some thousands of spins): 27 s on 16 vCPUs (AMD EPYC).", "Together these used 2.0 vCPU-hours."]}}